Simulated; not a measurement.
{"material": "amorphous SiO₂/largely crystalline HfO₂ with an oxide layer of 50% Be and 50% V, at 10.9×10¹⁴ cations/cm²", "family": "thinner and thicker dipole layers between amorphous silica and largely crystalline hafnia", "design": {"dopant": "V", "codopant": "Be", "share": 50, "cations": 12}, "added_cations_1e14_per_cm2": {"Be": 5.44, "V": 5.44}, "method": "Learned potentials made this structure. NEP89 quenched the two films, and PET-MAD relaxed them, and then, with every mass set to 25 u, melted the middle of the stack at 5000 K, held it at 3200 K for 4.5 ps, cooled it to 1400 K in 9 ps and then to 100 K, and relaxed it. r²SCAN at 500 eV (PAW, Γ point, dipole correction) then relaxed it for up to 12 steps, towards 0.12 eV/Å. Atoms tagged 0 stayed where the potentials put them, and those tagged 2 moved as one body. The undoped stacks' and crystalline oxides' values were calculated beforehand in the DFT code, with the same PAW files. A threshold shift is the vacuum step of a blank, which is the same stack with a layer of HfO₂, less this stack's. The blank's layer has as many cations as this one. What HSE06 adds to the blank is taken from a blank with eight. No cell was tested for whether bonds still join the silica to the hafnia.", "check_against_measurements": "At this dose the method failed its check. With La, Al and Y, mean shifts from the blank were 0.37 V off, where predicting no shift gives 0.29, though the three came out in the measured order. From the stack with no layer, which wasn't the check's zero, they were 0.20 V off. The measured values were interpolated or scaled from other doses, and the other elements and quantities are unchecked at this one. No measured shift was compared for Be. No measured shift was compared for V.", "limits": "There is no silicon channel, gate metal or fixed charge, and the layer was put at the interface by hand. The potentials have no explicit long-range electrostatics. PET-MAD's energies favour large dipoles more than r²SCAN's do, so it probably exaggerates differences between layers. The slab's free faces can set its gap. The melt's height is fixed by an assumed volume for each oxide, which the added thickness mostly repeats.", "note": "This is one small glass. Its step scatters from glass to glass by 0.6 to 1.2 V, depending on the layer, so only the mean of many is a prediction. A state's shares are as the DFT code divides it among the atoms, and another division would give other shares.", "zero_of_the_shifts": "The blank only adds HfO₂ to HfO₂, which should shift nothing, yet its vacuum step lies 0.41 ± 0.05 V from that of the stack with no layer, for an unknown cause. So the zero of these shifts is unsure by about that much, and those from the blank were mostly more negative than the measured ones. This layer's mean shift is negative from the blank and positive from the stack with no layer, so the calculation doesn't show which way it moves a threshold.", "threshold_shift_of_all_cells_V": {"mean": -0.042, "standard_error": 0.078, "cells": 124, "mean_from_the_stack_with_no_layer": 0.357}, "r2SCAN": {"vacuum_step_hafnia_less_silica_eV": -0.801, "slab_gap_eV": 2.324, "highest_filled_state_shares": {"Si": 0.0, "O": 0.91, "Hf": 0.01, "Be": 0.06, "V": 0.01}, "lowest_empty_state_shares": {"Si": 0.01, "O": 0.26, "Hf": 0.02, "Be": 0.01, "V": 0.7}, "threshold_shift_V": -0.856, "largest_force_left_eV_per_angstrom": 0.097, "dopants": {"Be": {"effective_coordination_number": 3.37, "oxygen_bond_angstrom": 1.588, "share_of_its_oxygens_on_Si": 0.12, "share_of_its_oxygens_on_Hf": 0.53}, "V": {"effective_coordination_number": 3.87, "oxygen_bond_angstrom": 1.715, "share_of_its_oxygens_on_Si": 0.17, "share_of_its_oxygens_on_Hf": 0.54}}, "Si_O_Si_bridges": 45, "oxygens_on_one_Si": 6, "O_O_bonds": 0}, "structure_from_the_learned_potentials": {"cell_angstrom": [10.5, 10.5, 30.0], "elements": "Si O Si Si Si O O O O Si O O Si O O O O O Si O O Si O O Si Si O Si O Si O O O O Si O O Si O Si O O O Si Si O Si Si Si O Si O O O Si O O O O O O O O Si O O O O O Si O O Hf O Hf O O O O O O Hf O O O Hf Hf O Hf O O Hf Hf Hf O O Hf O Hf O O Hf Hf Hf O Hf O O O Hf O O Hf Hf Hf O O O O O O Hf O O Hf O O O O O O O O O O Hf O O Hf Hf O O O O Be O O O O O V O Be V V O O O Be O O Be Be O O V V O O O O O O V O Be O", "tags": "000010011100010000011100110110011101101110000110110000111001101111001000221212122212212122222111211121122122221122122121122111222221111112111111111111111111111111111111111111111", "positions_angstrom": [[8.664, 9.329, 6.226], [10.185, 8.838, 6.165], [7.684, 6.596, 6.079], [7.259, 2.282, 8.505], [7.81, 8.574, 11.648], [2.057, 10.131, 6.147], [5.978, 1.662, 7.712], [2.428, 5.718, 11.124], [4.227, 7.347, 11.937], [2.8, 2.383, 9.065], [9.453, 3.037, 5.233], [3.985, 9.291, 7.623], [4.941, 5.082, 6.253], [9.828, 9.878, 9.46], [10.035, 4.465, 7.482], [1.264, 8.725, 8.211], [8.048, 9.364, 7.746], [1.68, 3.224, 8.279], [7.469, 8.053, 8.546], [3.932, 9.824, 12.845], [3.544, 7.309, 9.376], [1.304, 7.764, 14.632], [6.226, 5.941, 5.736], [8.746, 0.332, 5.616], [5.255, 4.345, 9.162], [3.808, 6.372, 10.656], [8.416, 2.32, 7.39], [9.042, 0.454, 10.408], [4.179, 3.165, 9.272], [5.539, 1.998, 6.166], [4.389, 0.881, 5.895], [0.045, 5.775, 12.264], [0.582, 7.623, 10.464], [7.861, 1.318, 9.691], [3.386, 0.126, 6.937], [2.272, 2.049, 10.539], [0.347, 5.032, 9.834], [2.026, 5.938, 6.1], [8.485, 10.054, 11.635], [4.79, 8.934, 11.836], [6.748, 3.697, 9.129], [6.88, 1.986, 5.243], [7.811, 8.13, 5.478], [4.512, 8.522, 8.924], [0.859, 4.606, 8.396], [10.221, 1.432, 10.95], [1.265, 1.005, 11.218], [1.22, 8.806, 6.59], [0.839, 6.091, 10.941], [5.018, 5.335, 10.428], [9.922, 4.499, 5.853], [8.8, 5.603, 5.457], [1.813, 5.718, 7.701], [5.887, 7.891, 8.405], [9.446, 6.375, 13.301], [1.573, 1.054, 12.797], [6.326, 8.845, 12.226], [4.932, 5.23, 7.856], [3.539, 5.602, 5.634], [1.601, 10.018, 10.608], [1.584, 9.37, 14.552], [0.9, 5.006, 5.336], [4.681, 9.408, 10.282], [0.694, 9.032, 9.677], [7.808, 8.042, 10.105], [8.48, 7.423, 12.509], [4.967, 3.49, 5.942], [1.839, 7.519, 5.847], [10.29, 7.377, 14.274], [8.409, 1.913, 5.819], [7.998, 6.759, 7.694], [3.024, 1.074, 8.18], [6.256, 5.292, 23.242], [7.367, 3.542, 22.951], [5.072, 10.358, 20.541], [10.089, 0.04, 22.754], [1.383, 5.016, 17.183], [7.698, 1.793, 24.765], [4.667, 5.48, 13.89], [4.889, 1.79, 24.717], [10.088, 3.535, 22.75], [3.591, 0.039, 24.34], [8.579, 7.604, 19.359], [2.119, 0.039, 22.948], [7.369, 0.044, 22.952], [2.31, 2.076, 19.388], [1.004, 1.789, 23.231], [8.14, 3.538, 19.163], [1.006, 8.789, 23.233], [2.447, 8.79, 24.763], [2.446, 1.792, 24.756], [8.844, 3.54, 24.338], [1.006, 5.288, 23.232], [9.724, 3.647, 20.513], [9.652, 3.713, 16.831], [0.725, 0.25, 18.955], [6.256, 8.794, 23.24], [6.124, 1.499, 21.042], [10.131, 6.758, 20.523], [8.857, 5.375, 21.123], [4.84, 0.042, 22.757], [3.365, 6.411, 21.063], [5.572, 5.744, 15.52], [8.843, 0.042, 24.34], [7.7, 5.291, 24.767], [1.979, 9.149, 19.506], [10.141, 1.79, 24.71], [4.89, 5.291, 24.716], [2.118, 7.039, 22.95], [6.253, 1.793, 23.241], [9.816, 9.183, 17.159], [0.591, 3.023, 18.981], [3.592, 7.039, 24.342], [3.589, 3.539, 24.34], [10.041, 0.328, 20.713], [10.086, 7.038, 22.75], [4.89, 8.789, 24.713], [10.069, 5.257, 18.937], [2.447, 5.289, 24.762], [0.955, 7.422, 18.912], [8.777, 1.89, 20.893], [8.846, 7.04, 24.341], [7.7, 8.796, 24.767], [0.924, 1.791, 21.116], [4.804, 4.685, 18.966], [5.476, 5.714, 20.739], [4.838, 7.04, 22.757], [10.142, 5.288, 24.706], [4.838, 3.54, 22.758], [2.119, 3.541, 22.945], [10.142, 8.785, 24.709], [7.431, 10.317, 15.021], [0.481, 8.863, 21.003], [3.283, 8.32, 20.776], [5.925, 0.223, 18.852], [6.654, 7.23, 19.842], [1.307, 5.603, 21.129], [7.368, 7.043, 22.957], [7.326, 1.586, 19.299], [8.304, 4.934, 17.683], [4.276, 6.964, 16.544], [8.716, 0.006, 19.259], [7.422, 8.431, 17.136], [6.247, 8.757, 21.129], [0.316, 4.028, 17.852], [2.408, 6.997, 13.819], [5.806, 1.807, 15.88], [8.341, 2.475, 14.979], [6.512, 5.794, 18.327], [9.41, 6.633, 17.009], [2.618, 0.076, 13.818], [1.406, 7.428, 16.237], [7.387, 1.374, 15.575], [4.807, 2.53, 16.992], [6.732, 8.959, 15.702], [5.1, 9.494, 16.194], [3.146, 0.308, 20.034], [3.552, 3.456, 19.933], [8.201, 4.018, 14.825], [3.329, 1.861, 17.589], [8.708, 5.154, 13.957], [8.825, 8.029, 17.719], [3.709, 6.492, 13.353], [7.223, 4.666, 15.947], [8.233, 1.32, 17.226], [9.787, 0.274, 17.608], [0.647, 6.482, 17.424], [0.03, 1.192, 16.438], [5.246, 8.206, 18.805], [3.217, 1.031, 14.906], [3.419, 6.058, 19.158], [4.523, 4.279, 16.795], [5.787, 2.829, 18.396], [4.369, 8.43, 17.346], [6.474, 7.498, 14.841], [9.302, 2.315, 16.222], [2.858, 9.07, 17.698]]}, "structure_after_r2SCAN": {"cell_angstrom": [10.5, 10.5, 30.0], "elements": "Si O Si Si Si O O O O Si O O Si O O O O O Si O O Si O O Si Si O Si O Si O O O O Si O O Si O Si O O O Si Si O Si Si Si O Si O O O Si O O O O O O O O Si O O O O O Si O O Hf O Hf O O O O O O Hf O O O Hf Hf O Hf O O Hf Hf Hf O O Hf O Hf O O Hf Hf Hf O Hf O O O Hf O O Hf Hf Hf O O O O O O Hf O O Hf O O O O O O O O O O Hf O O Hf Hf O O O O Be O O O O O V O Be V V O O O Be O O Be Be O O V V O O O O O O V O Be O", "tags": "000010011100010000011100110110011101101110000110110000111001101111001000221212122212212122222111211121122122221122122121122111222221111112111111111111111111111111111111111111111", "positions_angstrom": [[8.664, 9.329, 6.226], [10.185, 8.838, 6.165], [7.684, 6.596, 6.079], [7.259, 2.282, 8.505], [7.854, 8.613, 11.651], [2.057, 10.131, 6.147], [5.978, 1.662, 7.712], [2.42, 5.756, 11.184], [4.23, 7.394, 12.017], [2.809, 2.388, 9.058], [9.453, 3.037, 5.233], [3.985, 9.291, 7.623], [4.941, 5.082, 6.253], [9.837, 9.892, 9.463], [10.035, 4.465, 7.482], [1.264, 8.725, 8.211], [8.048, 9.364, 7.746], [1.68, 3.224, 8.279], [7.469, 8.053, 8.546], [4.035, 9.928, 12.822], [3.547, 7.333, 9.44], [1.468, 7.943, 14.842], [6.226, 5.941, 5.736], [8.746, 0.332, 5.616], [5.249, 4.367, 9.179], [3.803, 6.408, 10.74], [8.416, 2.32, 7.39], [9.06, 0.486, 10.399], [4.177, 3.182, 9.268], [5.539, 1.998, 6.166], [4.389, 0.881, 5.895], [0.06, 5.847, 12.331], [0.578, 7.626, 10.46], [7.873, 1.335, 9.683], [3.386, 0.126, 6.937], [2.293, 2.048, 10.529], [0.372, 5.037, 9.853], [2.026, 5.938, 6.1], [8.462, 10.116, 11.619], [4.842, 8.964, 11.84], [6.739, 3.701, 9.126], [6.88, 1.986, 5.243], [7.811, 8.13, 5.478], [4.512, 8.522, 8.924], [0.859, 4.606, 8.396], [10.246, 1.449, 10.946], [1.286, 1.02, 11.228], [1.22, 8.806, 6.59], [0.832, 6.104, 10.976], [4.998, 5.355, 10.454], [9.922, 4.499, 5.853], [8.8, 5.603, 5.457], [1.813, 5.718, 7.701], [5.887, 7.891, 8.405], [9.577, 6.57, 13.418], [1.633, 1.127, 12.796], [6.367, 8.802, 12.253], [4.932, 5.23, 7.856], [3.539, 5.602, 5.634], [1.599, 10.021, 10.63], [1.797, 9.522, 14.571], [0.9, 5.006, 5.336], [4.732, 9.413, 10.278], [0.699, 9.039, 9.684], [7.822, 8.048, 10.112], [8.641, 7.594, 12.564], [4.967, 3.49, 5.942], [1.839, 7.519, 5.847], [10.5, 7.544, 14.344], [8.409, 1.913, 5.819], [7.998, 6.759, 7.694], [3.024, 1.074, 8.18], [6.58, 6.015, 23.804], [7.691, 4.265, 23.513], [5.297, 11.112, 21.128], [10.413, 0.762, 23.316], [1.612, 5.744, 17.79], [8.022, 2.516, 25.327], [5.123, 6.152, 14.366], [5.213, 2.512, 25.279], [10.412, 4.258, 23.311], [3.915, 0.762, 24.902], [8.835, 8.309, 19.985], [2.443, 0.761, 23.51], [7.693, 0.767, 23.514], [2.568, 2.81, 19.917], [1.328, 2.512, 23.792], [8.354, 4.299, 19.786], [1.33, 9.512, 23.795], [2.771, 9.513, 25.325], [2.77, 2.515, 25.318], [9.167, 4.262, 24.9], [1.33, 6.011, 23.793], [9.989, 4.358, 21.099], [9.888, 4.432, 17.409], [0.963, 0.942, 19.489], [6.58, 9.516, 23.802], [6.381, 2.247, 21.629], [10.416, 7.46, 21.088], [9.232, 6.062, 21.763], [5.164, 0.765, 23.319], [3.667, 7.204, 21.612], [5.844, 6.425, 16.087], [9.167, 0.764, 24.902], [8.024, 6.013, 25.329], [2.244, 9.864, 19.98], [10.465, 2.513, 25.272], [5.214, 6.014, 25.278], [2.442, 7.762, 23.511], [6.577, 2.515, 23.802], [9.968, 9.877, 17.729], [0.832, 3.731, 19.543], [3.916, 7.761, 24.903], [3.913, 4.262, 24.902], [10.339, 1.042, 21.285], [10.41, 7.761, 23.312], [5.214, 9.512, 25.275], [10.29, 5.972, 19.476], [2.77, 6.012, 25.324], [1.166, 8.16, 19.354], [9.064, 2.599, 21.491], [9.17, 7.762, 24.903], [8.024, 9.518, 25.329], [1.244, 2.481, 21.666], [5.009, 5.474, 19.496], [5.725, 6.633, 21.095], [5.162, 7.763, 23.318], [10.465, 6.01, 25.268], [5.162, 4.262, 23.32], [2.442, 4.264, 23.507], [10.466, 9.508, 25.271], [7.764, 10.927, 15.82], [0.789, 9.585, 21.523], [3.509, 9.092, 21.345], [6.225, 0.916, 19.476], [6.81, 8.217, 20.049], [1.617, 6.365, 21.683], [7.692, 7.766, 23.519], [7.586, 2.327, 19.926], [8.508, 5.62, 18.236], [4.389, 7.671, 16.921], [8.977, 0.731, 19.852], [7.503, 9.148, 18.087], [6.462, 9.472, 21.616], [0.526, 4.772, 18.456], [2.605, 7.08, 14.17], [6.046, 2.466, 16.471], [8.575, 3.067, 15.585], [6.684, 6.571, 18.69], [9.537, 7.36, 17.594], [2.762, 0.232, 13.808], [1.423, 7.933, 16.483], [7.648, 2.038, 16.3], [5.07, 3.249, 17.565], [6.961, 9.653, 16.5], [5.309, 10.225, 16.717], [3.402, 1.025, 20.489], [3.814, 4.169, 20.457], [8.341, 4.556, 15.31], [3.576, 2.579, 18.09], [8.778, 5.482, 14.206], [9.029, 8.737, 18.378], [3.959, 6.767, 13.68], [7.491, 5.32, 16.449], [8.458, 2.057, 17.864], [10.004, 0.962, 18.201], [0.817, 7.194, 17.91], [0.223, 1.879, 17.011], [5.102, 9.029, 19.219], [3.391, 1.186, 14.884], [3.579, 6.772, 19.706], [4.776, 4.996, 17.317], [6.027, 3.554, 18.968], [4.343, 9.155, 17.707], [6.866, 8.205, 15.62], [9.555, 3.032, 16.81], [2.824, 9.802, 18.023]]}, "run_times": ["melt and quench of 2 cells with the learned potential PET-MAD, 64 runs (177 atoms): 2,160 to 5,797 s each on 4 vCPUs (AMD EPYC, Intel Xeon).", "r²SCAN relaxation, 128 runs (177 atoms): 133 to 955 s each on 16 vCPUs (AMD EPYC, Intel Xeon).", "HSE06 single point, 4 runs (177 atoms): 702 to 1,275 s each on 16 vCPUs (AMD EPYC, Intel Xeon)."]}